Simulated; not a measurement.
{"formula": "Ca2RhVO6", "space_group": "P2_1/c", "property": "electric field gradients and quadrupole couplings", "method": {"name": "r²SCAN", "program": "dft", "known_error": "In our tests on 74 crystals, 83 quadrupole couplings of various elements lay typically 10% from the measured ones, and within 25% four times in five, though small ones can be far off."}, "notes": ["The gradients are for atoms at rest. Vzz is the tensor's principal value of largest size. A coupling is the size of eQVzz/h, for the isotope's tabulated quadrupole moment Q (Stone, IAEA, INDC(NDS)-0833, 2021). A site's number counts its element's sites in the structure's order."], "caution": "The crystal's structure or ground state is in some doubt; see the notes after the results.", "values": {"sites": {"Ca": {"Vzz_1e21_V_per_m2": -1.96, "asymmetry": 0.44, "isotope": "43Ca", "quadrupole_coupling_size_MHz": 1.93, "highest_NQR_line_MHz": 0.406}, "Rh": {"Vzz_1e21_V_per_m2": 1.7, "asymmetry": 0.54}, "V": {"Vzz_1e21_V_per_m2": -0.85, "asymmetry": 0.52, "Vzz_axis": "at 18° to its shortest bond (to O)", "isotope": "51V", "quadrupole_coupling_size_MHz": 1.06, "highest_NQR_line_MHz": 0.221}, "O1": {"Vzz_1e21_V_per_m2": 8.91, "asymmetry": 0.18, "isotope": "17O", "quadrupole_coupling_size_MHz": 5.51, "highest_NQR_line_MHz": 1.64}, "O2": {"Vzz_1e21_V_per_m2": 8.86, "asymmetry": 0.21, "isotope": "17O", "quadrupole_coupling_size_MHz": 5.48, "highest_NQR_line_MHz": 1.63}, "O3": {"Vzz_1e21_V_per_m2": 8.79, "asymmetry": 0.07, "isotope": "17O", "quadrupole_coupling_size_MHz": 5.44, "highest_NQR_line_MHz": 1.63}}}, "structure": {"cell": {"a": 5.304, "b": 5.432, "c": 9.218, "beta": 124.94}, "sites": [["Ca", "4e", 0.2372, 0.0518, 0.7489], ["Rh", "2a", 0, 0, 0], ["V", "2d", 0.5, 0, 0.5], ["O", "4e", 0.1717, 0.1963, 0.4588], ["O", "4e", 0.2617, 0.7158, 0.4557], ["O", "4e", 0.3425, 0.0188, 0.2596]], "relaxed_in": "r²SCAN", "starting_structure": "a calculated one from the Alexandria database"}, "ground_state": {"method": "r²SCAN", "program": "dft", "energy_above_hull_meV_per_atom": 62, "magnetic_order": "none"}, "notes_on_the_results": {"notes": ["By Löwdin's projections, V's d orbitals hold 3.20 electrons, and dxy + dx²−y² − (dxz + dyz)/2 − dz² is −0.02, with z along the axis of Vzz. These counts move charge from anions to cations, so they compare only between sites with like neighbours, and to about 0.03 electron. A positive imbalance makes Vzz more positive, but uneven p orbitals, which aren't counted, often outweigh it.", "The remaining notes are on the crystal's structure and ground state.", "In our tests on compounds of Rh, Ir, Pd, Pt or Au with oxygen or a halogen, so narrow a gap in r²SCAN was typically 45 to 65% narrower than HSE06's, which may itself be too wide."]}, "run_times": {"this_property": ["r²SCAN single point with electric field gradients (20 atoms, 200 k-points): 10 s on 16 vCPUs (AMD EPYC).", "r²SCAN single point (20 atoms, 200 k-points): 13 s on 16 vCPUs (AMD EPYC).", "Together these used 6.1 vCPU-minutes."]}}